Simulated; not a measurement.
{"material": "NiP on SiGe(110)", "family": "metallic compounds on silicon and germanium", "design": {"semiconductor": "SiGe", "face": "(110)", "contact": "NiP"}, "name": "NiP on SiGe(110)", "semiconductor": "SiGe", "semiconductor_face": "(110)", "contact": "NiP", "contact_structure": "relaxed from COD 1537574", "contact_space_group": "Pbca", "spin": "none, so any magnetic order is left out", "terminating_element": null, "segregated_element": null, "method": "Periodic cells of alternating semiconductor and contact, each with two interfaces and its own orientation of the contact, which takes the strain. The learned potential PET-MAD chose each cell's endings and arrangement. Our DFT code then relaxed all but the semiconductor's middle in r²SCAN (PAW, 480 eV). A barrier joins r²SCAN's Fermi level to the bulk's HSE06 band edges through the electrostatic potential in that middle, with spin–orbit coupling in the valence edge. It and the interface energy are means of the cell's two interfaces. The interface energy is against the bulk semiconductor and the strained contact, whose strain energy is the learned potential's, at the chemical potentials given, which are in the middle of any range that is left free, and against the pure element for any added atoms. That with no reservoir has each cell at the potentials that favour it least, of those that the two crystals allow. A relaxation has settled once its forces are under 0.12 eV/Å and the next step promises under 0.03 eV, or once they are under 0.35 eV/Å and two steps have gained under 0.03 eV.", "check_against_measurements": {"summary": "This method failed its comparison with measurements on such contacts. Against published barriers of 12 compound contacts on Si and Ge, half of them sputtered nitrides and most with one reading, it was 0.30 eV off (root mean square). The difference between two contacts was 0.36 eV off, which is worse than the 0.26 eV of predicting none, and had the right sign in only 7 of 18 pairs that differ by 0.2 eV or more. Three of the nitrides, including the worst miss, had an amorphous layer at the interface, which the calculation lacks, but it fails without them too. SiGe and interface energies are unchecked. So these values are this method's, and aren't known to be a real contact's.", "properties": {}}, "notes": ["with one cell, the barrier is that of the arrangement found, and another search could give a different one", "every interface is clean and at 0 K; the search lets the outer 3 to 4 Å of each crystal mix, which for a reactive metal can take up most or all of the contact, as that may be only 11 Å thick", "the search is short and can miss the lowest arrangement, and the barriers have no image lowering or band bending", "the k-mesh is shifted to leave out the zone's centre, so states at a band's very edge aren't sampled; a negative barrier means that the Fermi level lies in the band, and its size is rough", "VASP supplied the band edges' small steps from the k-mesh to the true extrema, and the spin–orbit shift", "SiGe is an ordered crystal, which stands for the alloy with equal parts"], "electron_barrier_eV": 0.77, "hole_barrier_eV": 0.27, "hse06_band_gap_eV": 1.03, "interface_energy_J_per_m2": 1.09, "interface_energy_with_no_reservoir_J_per_m2": 1.39, "values_are": "means over the cells", "cells_without_a_result": 0, "barrier_standard_error_eV": 0.14, "barrier_standard_error_is": "from the 0.14 eV by which such a contact's cells usually scatter", "chemical_potentials_against_the_elements_eV": {"Si": 0.01, "Ge": 0.01, "Ni": -0.47, "P": -0.47}, "cells": [{"contact_face": "(001)", "contact_strains_percent": [-1.1, -1.2], "area_angstrom2": 65.2, "formula": "Ge40Ni32P27Si40", "electron_barrier_eV": 0.77, "hole_barrier_eV": 0.27, "interface_energy_J_per_m2": 1.09, "k_mesh": [4, 4, 1], "largest_force_eV_per_angstrom": 0.021, "relaxation_settled": true, "thickest_mixed_layer_angstrom": 0.4, "contact_atoms": 59, "contact_atoms_over_3.6_angstrom_from_the_semiconductors": 28, "structure_from_the_learned_potential": {"lattice_angstrom": [[3.921, 5.545, 0.0], [-7.841, 5.545, 0.0], [2.363, -0.32, 37.247]], "species": ["P", "P", "P", "P", "P", "P", "P", "P", "Ni", "Ni", "Ni", "Ni", "Ni", "Ni", "Ni", "Ni", "P", "Si", "Si", "Si", "Ge", "Ge", "Ge", "Ge", "Ge", "Si", "Ge", "Si", "Si", "Si", "Si", "Si", "Ge", "Ge", "Ge", "Si", "Si", "Si", "Ge", "Ge", "Ge", "Si", "Si", "Si", "Ge", "Ge", "Ge", "Si", "Si", "Si", "Ge", "Ge", "Ge", "Si", "Si", "Si", "Ge", "Ge", "Ge", "Si", "Si", "Si", "Ge", "Ge", "Ge", "Si", "Si", "Si", "Ge", "Ge", "Ge", "Si", "Si", "Si", "Ge", "Ge", "Ge", "Ge", "Ge", "Si", "Ge", "Si", "Si", "Si", "Ge", "Si", "Si", "Ge", "Ge", "Ge", "Si", "Ge", "Si", "Ge", "Si", "P", "Si", "P", "Ni", "Ge", "Ni", "Ni", "Ni", "Ni", "Ni", "Ni", "Ni", "P", "P", "P", "P", "P", "P", "P", "Ni", "Ni", "Ni", "Ni", "P", "Ni", "Ni", "Ni", "Ni", "P", "P", "P", "P", "P", "P", "P", "P", "Ni", "Ni", "Ni", "Ni", "Ni", "Ni", "Ni", "Ni"], "cartesian_positions_angstrom": [[-5.815, 4.141, -15.761], [-3.845, 7.003, -15.705], [0.139, 4.085, -15.714], [-1.729, 1.26, -15.676], [-3.09, 4.356, -14.683], [-4.528, 9.469, -14.7], [0.751, 1.524, -14.608], [-0.527, 6.63, -14.554], [-2.638, 2.298, -14.032], [-1.061, 4.537, -13.931], [-1.039, 8.704, -13.936], [1.253, 3.625, -13.893], [-5.018, 7.344, -13.806], [2.931, 5.949, -13.766], [-6.584, 5.013, -13.878], [-2.625, 6.566, -13.827], [-4.448, 5.357, -13.091], [-1.885, 2.632, -11.955], [-2.208, 8.148, -11.969], [-5.682, 8.425, -11.825], [0.023, 4.117, -11.842], [-3.846, 9.971, -11.772], [-4.004, 3.805, -11.406], [-2.018, 6.861, -9.901], [-5.825, 7.005, -9.84], [0.008, 5.547, -9.916], [1.977, 6.935, -9.864], [-3.966, 5.495, -9.687], [-7.781, 5.645, -9.754], [-1.972, 8.264, -7.898], [-1.96, 2.766, -7.881], [-5.86, 8.367, -7.867], [-0.004, 4.183, -7.904], [-3.879, 9.728, -7.844], [-3.94, 4.12, -7.762], [-3.932, 5.55, -5.854], [-7.828, 5.555, -5.876], [0.001, 5.539, -5.906], [-1.963, 6.924, -5.896], [-5.877, 6.958, -5.899], [1.968, 6.934, -5.899], [-1.96, 8.317, -3.921], [-5.881, 8.317, -3.921], [-1.96, 2.772, -3.921], [-3.921, 4.158, -3.921], [-3.921, 9.703, -3.921], [0.0, 4.158, -3.921], [-3.921, 5.545, -1.96], [0.0, 0.0, -1.96], [0.0, 5.545, -1.96], [-1.96, 6.931, -1.96], [-5.881, 6.931, -1.96], [1.96, 6.931, -1.96], [-1.96, 8.317, 0.0], [-5.881, 8.317, 0.0], [-1.96, 2.772, 0.0], [-3.921, 4.158, 0.0], [-3.921, 9.703, 0.0], [0.0, 4.158, 0.0], [-3.921, 5.545, 1.96], [-7.841, 5.545, 1.96], [0.0, 5.545, 1.96], [-1.96, 6.931, 1.96], [-5.881, 6.931, 1.96], [1.96, 6.931, 1.96], [-1.96, 8.317, 3.921], [1.96, 2.772, 3.921], [-1.96, 2.772, 3.921], [-3.921, 4.158, 3.921], [-3.921, 9.703, 3.921], [0.0, 4.158, 3.921], [-3.942, 5.534, 5.87], [-7.838, 5.532, 5.918], [0.009, 5.561, 5.869], [-1.98, 6.913, 5.861], [-5.883, 6.943, 5.915], [1.978, 6.94, 5.892], [-3.962, 4.101, 7.792], [0.038, 4.182, 7.826], [-1.937, 2.807, 7.844], [-3.93, 9.73, 7.934], [-5.875, 8.312, 7.914], [-2.009, 8.276, 7.826], [-4.023, 5.489, 9.723], [-2.013, 6.769, 9.699], [0.079, 5.607, 9.754], [-7.839, 5.578, 9.942], [-1.917, 1.48, 9.848], [-5.885, 6.964, 9.925], [-4.148, 4.044, 11.613], [-2.141, 8.15, 11.586], [0.17, 4.176, 11.642], [-1.966, 3.025, 11.719], [-3.953, 9.748, 11.932], [-5.802, 8.177, 12.055], [-5.044, 5.034, 13.525], [-2.882, 7.612, 13.737], [0.643, 5.034, 13.774], [-5.166, 7.157, 14.103], [-1.471, 2.354, 13.919], [-3.152, 9.908, 14.265], [2.635, 5.669, 14.704], [0.712, 2.976, 14.77], [0.518, 6.9, 15.014], [-3.386, 5.625, 14.894], [-1.123, 4.59, 15.071], [-1.123, 8.766, 14.919], [-5.01, 9.074, 15.315], [-7.123, 6.41, 15.419], [-2.998, 3.516, 15.635], [-1.578, 6.686, 15.662], [1.782, 6.301, 16.701], [-0.094, 3.598, 16.8], [-4.536, 6.601, 16.461], [-4.322, 4.446, 17.435], [-0.48, 1.601, 17.867], [-4.361, 8.562, 17.45], [-0.37, 5.807, 17.472], [-2.469, 9.411, 16.538], [-2.196, 7.44, 17.732], [1.601, 4.499, 18.002], [-2.194, 3.264, 17.737], [-6.322, 5.873, 17.512], [-2.536, 5.349, 18.594], [1.511, 2.372, 18.62], [-0.146, 7.821, 18.597], [-4.143, 10.521, 18.64], [-5.281, 5.169, 19.494], [-1.433, 2.414, 19.706], [-3.445, 8.005, 19.544], [0.409, 5.292, 19.647], [-5.379, 7.246, 20.49], [-1.491, 4.54, 20.481], [-1.368, 8.608, 20.301], [2.496, 5.764, 20.388], [-3.429, 5.934, 20.721], [0.484, 3.097, 20.798], [0.596, 7.218, 20.868], [-3.335, 9.977, 20.74]]}, "structure_relaxed_in_r2scan": {"lattice_angstrom": [[3.921, 5.545, 0.0], [-7.841, 5.545, 0.0], [2.408, -0.339, 37.223]], "species": ["P", "P", "P", "P", "P", "P", "P", "P", "Ni", "Ni", "Ni", "Ni", "Ni", "Ni", "Ni", "Ni", "P", "Si", "Si", "Si", "Ge", "Ge", "Ge", "Ge", "Ge", "Si", "Ge", "Si", "Si", "Si", "Si", "Si", "Ge", "Ge", "Ge", "Si", "Si", "Si", "Ge", "Ge", "Ge", "Si", "Si", "Si", "Ge", "Ge", "Ge", "Si", "Si", "Si", "Ge", "Ge", "Ge", "Si", "Si", "Si", "Ge", "Ge", "Ge", "Si", "Si", "Si", "Ge", "Ge", "Ge", "Si", "Si", "Si", "Ge", "Ge", "Ge", "Si", "Si", "Si", "Ge", "Ge", "Ge", "Ge", "Ge", "Si", "Ge", "Si", "Si", "Si", "Ge", "Si", "Si", "Ge", "Ge", "Ge", "Si", "Ge", "Si", "Ge", "Si", "P", "Si", "P", "Ni", "Ge", "Ni", "Ni", "Ni", "Ni", "Ni", "Ni", "Ni", "P", "P", "P", "P", "P", "P", "P", "Ni", "Ni", "Ni", "Ni", "P", "Ni", "Ni", "Ni", "Ni", "P", "P", "P", "P", "P", "P", "P", "P", "Ni", "Ni", "Ni", "Ni", "Ni", "Ni", "Ni", "Ni"], "cartesian_positions_angstrom": [[-5.839, 4.105, -15.706], [-3.874, 6.956, -15.664], [0.131, 4.035, -15.675], [-1.779, 1.229, -15.68], [-3.129, 4.303, -14.632], [-4.601, 9.467, -14.704], [0.684, 1.496, -14.589], [-0.569, 6.62, -14.452], [-2.671, 2.252, -14.017], [-1.091, 4.535, -13.918], [-1.066, 8.693, -13.868], [1.197, 3.542, -13.846], [-5.053, 7.318, -13.816], [2.897, 5.914, -13.764], [-6.625, 4.986, -13.858], [-2.662, 6.568, -13.75], [-4.518, 5.378, -13.031], [-1.941, 2.666, -11.928], [-2.179, 8.129, -11.881], [-5.653, 8.399, -11.811], [0.013, 4.059, -11.797], [-3.806, 9.921, -11.729], [-4.018, 3.825, -11.344], [-2.01, 6.834, -9.848], [-5.843, 7.012, -9.8], [0.017, 5.53, -9.886], [1.972, 6.927, -9.843], [-3.98, 5.5, -9.632], [-7.788, 5.638, -9.738], [-1.973, 8.265, -7.872], [-1.962, 2.771, -7.872], [-5.86, 8.374, -7.842], [-0.004, 4.174, -7.882], [-3.881, 9.728, -7.828], [-3.944, 4.112, -7.731], [-3.931, 5.549, -5.84], [-7.827, 5.556, -5.871], [0.0, 5.542, -5.898], [-1.966, 6.92, -5.884], [-5.875, 6.955, -5.889], [1.968, 6.933, -5.897], [-1.96, 8.317, -3.921], [-5.881, 8.317, -3.921], [-1.96, 2.772, -3.921], [-3.921, 4.158, -3.921], [-3.921, 9.703, -3.921], [0.0, 4.158, -3.921], [-3.921, 5.545, -1.96], [0.0, 0.0, -1.96], [0.0, 5.545, -1.96], [-1.96, 6.931, -1.96], [-5.881, 6.931, -1.96], [1.96, 6.931, -1.96], [-1.96, 8.317, 0.0], [-5.881, 8.317, 0.0], [-1.96, 2.772, 0.0], [-3.921, 4.158, 0.0], [-3.921, 9.703, 0.0], [0.0, 4.158, 0.0], [-3.921, 5.545, 1.96], [-7.841, 5.545, 1.96], [0.0, 5.545, 1.96], [-1.96, 6.931, 1.96], [-5.881, 6.931, 1.96], [1.96, 6.931, 1.96], [-1.96, 8.317, 3.921], [1.96, 2.772, 3.921], [-1.96, 2.772, 3.921], [-3.921, 4.158, 3.921], [-3.921, 9.703, 3.921], [0.0, 4.158, 3.921], [-3.936, 5.534, 5.864], [-7.83, 5.536, 5.911], [0.013, 5.566, 5.859], [-1.977, 6.917, 5.858], [-5.876, 6.945, 5.909], [1.984, 6.94, 5.883], [-3.95, 4.1, 7.779], [0.042, 4.184, 7.804], [-1.93, 2.809, 7.827], [-3.917, 9.736, 7.924], [-5.865, 8.326, 7.896], [-1.996, 8.276, 7.82], [-4.011, 5.486, 9.695], [-1.998, 6.765, 9.682], [0.09, 5.608, 9.72], [-7.824, 5.604, 9.915], [-1.917, 1.49, 9.82], [-5.86, 6.978, 9.899], [-4.143, 4.071, 11.611], [-2.127, 8.162, 11.553], [0.179, 4.168, 11.603], [-1.957, 3.029, 11.689], [-3.935, 9.764, 11.904], [-5.775, 8.187, 12.024], [-5.121, 5.111, 13.468], [-2.905, 7.662, 13.708], [0.682, 5.048, 13.727], [-5.178, 7.212, 14.091], [-1.412, 2.328, 13.866], [-3.193, 9.958, 14.243], [2.613, 5.696, 14.745], [0.718, 3.023, 14.805], [0.528, 6.931, 14.962], [-3.434, 5.642, 14.876], [-1.132, 4.593, 14.953], [-1.138, 8.826, 14.857], [-5.03, 9.118, 15.314], [-7.163, 6.461, 15.466], [-2.987, 3.538, 15.556], [-1.561, 6.688, 15.553], [1.721, 6.345, 16.734], [-0.216, 3.682, 16.789], [-4.521, 6.62, 16.49], [-4.278, 4.47, 17.335], [-0.405, 1.632, 17.758], [-4.398, 8.634, 17.43], [-0.391, 5.876, 17.526], [-2.432, 9.367, 16.533], [-2.425, 7.254, 17.582], [1.539, 4.501, 18.045], [-2.33, 3.036, 17.697], [-6.295, 5.825, 17.564], [-2.399, 5.17, 18.548], [1.506, 2.388, 18.617], [-0.419, 7.954, 18.467], [-4.225, 10.59, 18.599], [-5.254, 5.1, 19.478], [-1.454, 2.347, 19.703], [-3.445, 7.935, 19.52], [0.365, 5.308, 19.688], [-5.378, 7.182, 20.465], [-1.486, 4.484, 20.543], [-1.359, 8.559, 20.363], [2.463, 5.714, 20.435], [-3.403, 5.887, 20.596], [0.513, 3.066, 20.719], [0.614, 7.161, 20.976], [-3.322, 9.955, 20.606]]}}], "notes_on_the_results": {"notes": ["the search could add or remove atoms at the chemical potentials given, as if from a reservoir, and the interface energy includes what that gained; had the two crystals been their only source, with pure elements left over, the same cells would give 1.39 J/m², or less if those elements reacted in turn"]}, "run_times": ["structure search with the learned potential PET-MAD (139 atoms): 692 s on 16 vCPUs (Intel Xeon).", "r²SCAN relaxation in our DFT code (139 atoms): 347 s on 16 vCPUs (AMD EPYC).", "r²SCAN single point in our DFT code (139 atoms): 713 s on 16 vCPUs (AMD EPYC)."]}